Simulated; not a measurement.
{"formula": "MgZn2O3", "space_group": "Imm2", "property": "point defect", "of": {"defect": "Al on Zn's site"}, "method": {"name": "r²SCAN supercell at one k-point, searched from several starting structures in PBEsol, relaxed in VASP, given its energies by single points in our DFT code, corrected for its size, and set against HSE06's band edges", "program": "VASP 6.6.1 for the supercells' structures, with our DFT code for their energies, our DFT code for the band edges and the permittivity, and pydefect 0.10.1 for the correction", "known_error": "Twenty donors' levels were 0.15 eV from measured ones on average, but the seven deeper than 0.1 eV were 0.4 off and the worst 1.4; formation energies were 0.5 eV off for Schottky and Frenkel pairs, nearly all in halides, and a like calculation of neutral oxygen vacancies was 0.8 eV off. All those tests but the oxygen vacancies' had VASP's energies for the supercells, and not our DFT code's. The cells weren't relaxed again in our DFT code, which would usually change the energies only slightly."}, "notes": ["Charges from +1 to −1 were calculated, in a supercell of 54 atoms whose images lie 9.6 Å apart. There, at one mean-value k-point, away from Γ, VASP relaxed ten defect structures with PBEsol, and then, with r²SCAN, the best at each charge that the defect held. A relaxation stops, often at its first step in the second functional, once it is predicted to gain under 4 meV more in the first or 8 meV in the second, and that gain is counted. One that runs out of steps may have up to 50 meV left. The size correction (after Kumagai and Oba) uses a static permittivity of 7.5 to 7.8 by axis.", "The remaining notes are on the crystal's structure and ground state.", "The gap of an oxide of Zn, Cd, In or tetravalent Sn in r²SCAN is often half the real one."], "caution": "Some of these results are doubtful; see the notes after them.", "structure": {"cell": {"a": 3.231, "b": 9.662, "c": 4.536}, "sites": [["Mg", "2a", 0, 0, 0], ["Zn", "4d", 0, 0.3333, 0.9961], ["O", "2b", 0, 0.5, 0.7443], ["O", "4d", 0, 0.1656, 0.7481]], "relaxed_in": "r²SCAN", "starting_structure": "a calculated one from the Alexandria database"}, "values": {"host_band_gap_eV": 3.21, "stable_charges": [1, 0], "further_charges_may_be_stable": true, "transition_levels": [{"charges": "+1/0", "above_valence_band_eV": 3.14, "below_conduction_band_eV": 0.06, "kind": "shallow donor"}], "formation_energy_with_fermi_level_at_valence_band_top_eV": {"+1": -2.48, "0": 0.66}, "formation_energy_with_fermi_level_in_mid_gap_eV": -0.88, "growth_for_these_energies": {"favours_the_defect": "most", "chemical_potentials_from_elements_at_0_K_eV": {"Al": -3.59, "Zn": 0.0}, "in_equilibrium_with": ["the phases into which the crystal would decompose, in its place", "elemental Zn", "solid ZnO from the Materials Project", "solid ZnAl₂O₄ from the Materials Project"]}}, "ground_state": {"method": "r²SCAN", "program": "our DFT code", "energy_above_hull_meV_per_atom": 47, "magnetic_order": "none"}, "notes_on_the_results": {"notes": ["Aligned by the mean electrostatic potential, HSE06's valence-band top lies 0.91 eV below r²SCAN's, and its conduction-band bottom 0.31 eV above r²SCAN's, whose gap is 1.98 eV with the supercell's settings. Unless it is said below, a deep level stays put while those edges move, so its depth changes by that edge's shift.", "The formation energies and levels are from single points in our DFT code with r²SCAN, at the same k-point, on the structures that VASP relaxed: the perfect cell's and the defect's at a charge of +1. The elements' energies are our DFT code's too, as the chemical potentials are. The structures, the spins, the orbitals that decide which states count and the band masses are VASP's. So are r²SCAN's own gap and band edges above.", "The level (+1/0) is shallow: no deeper state of its electron was found by a search that began in PBEsol, and a hydrogen-like model with a calculated band mass of 0.27 free-electron masses binds it by roughly 0.064 eV.", "At a charge of +1, it has 4 O at 1.79 Å, where Zn had 4 O at 1.98 Å.", "These energies put the crystal 47 meV per atom above its competing phases of other formulas, so it is taken as level with them, which narrows the chemical potentials' range or fixes them.", "At a charge of −1 the extra electrons spread widely from each of the search's usual starting structures that settled in PBEsol, whose conduction band lies too low. So four distorted starting structures were relaxed again at a k-point where that band lies 1.01 eV higher. None gave a settled structure with those electrons localised in the gap. A DX centre isn't ruled out.", "O₂ is taken as no richer than at 1000 K and 1 bar, and all else is at 0 K. With the Fermi level less than 2.48 eV above the valence-band top its energy is below zero, so it would form until it had pushed the Fermi level back.", "Only the nearest neighbours are listed, so longer bonds may be left out. HSE06 often makes so wide a gap too narrow, by a few tenths of an eV or, in the widest, by over 2 eV, so levels may lie further from one edge or both than is given, and one just inside the true gap may be missed. The edges' error also passes into the formation energies of charged states, and of those with a shallow or localised carrier."]}, "run_times": {"this_property": ["Our DFT code, r²SCAN single point (6 atoms, 128 k-points): 6 s on 4 vCPUs (AMD EPYC).", "Our DFT code, HSE06 single point with band energies (6 atoms, 135 k-points, bands at 1 k-point): 20 s on 16 vCPUs (AMD EPYC).", "Our DFT code, r²SCAN single point with band energies (6 atoms, 243 k-points, bands at 4 k-points): 9 s on 4 vCPUs (AMD EPYC).", "Our DFT code, r²SCAN DFPT Γ-point phonons, permittivity and Born charges with their ground state (6 atoms, 192 k-points, further k-points of its own for the field's response): 48 s on 4 vCPUs (Intel Xeon 6975P-C).", "pydefect, finite-size charge corrections, 9 runs: 2 to 3 s each on 4 vCPUs (AMD EPYC), summing to 22 s.", "Our DFT code, r²SCAN single point, 2 runs (54 atoms, 1 k-point): 20 s and 45 s (charged cell) on 4 vCPUs (Intel Xeon).", "Its runs, timed or not, include those on the perfect crystal, and any on an element, but not those behind its hull of competing phases."]}}